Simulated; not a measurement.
{"formula": "La2Y5", "space_group": "C2/c", "property": "relaxed structure and formation energy", "method": {"name": "r²SCAN", "program": "dft", "known_error": "On alloys and other crystals with few anions or none in our tests, it missed measured formation enthalpies by 0.05 eV per atom and volumes by 1.5% on average. Its competing phases and elements may have used any of our builds. Put on one zero, their energies agreed within 0.13 meV per atom in nine of ten, but about one magnetic run in fifty ended in another state."}, "notes": ["A learned potential took the relaxation's first steps, and DFT finished it. No distortion of lower symmetry was looked for, except any that an order of spins or orbitals brings, so the crystal may be unstable against one.", "The hull is built from a list of measured and predicted phases of these elements, in the same method. Most of those were relaxed by a learned potential and then loosely by DFT, which in a few left the potential's cell as it was.", "In our tests the cohesive energies of 22 transition metals missed by 0.4 eV per atom on average, and a compound carries its elements' errors in proportion.", "The states at the Fermi level are averaged over about 0.1 eV.", "A label such as Y1 counts that element's sites, in the structure's order.", "The formation energy is relative to double hcp La and hcp Y (ferromagnetic in r²SCAN, unlike the real metal; the moments lower that metal by about 40 meV per Y atom).", "Our list of phases has no other structure of this formula, so none was compared.", "r²SCAN can give a metal moments that are too large, or that the real one lacks, and can choose the wrong order."], "structure": {"cell": {"a": 16.144, "b": 6.454, "c": 9.498, "beta": 95}, "sites": [["La", "8f", 0.0744, 0.1685, 0.1119], ["Y", "4e", 0, 0.6585, 0.25], ["Y", "8f", 0.1473, 0.3399, 0.4673], ["Y", "8f", 0.2132, 0.1686, 0.8205]], "relaxed_in": "r²SCAN", "before_relaxation": {"source": "a calculated one from the Alexandria database", "space_group": "C2/c", "cell": {"a": 16.052, "b": 6.377, "c": 9.389, "beta": 95.84}, "sites": [["La", "8f", 0.0722, 0.169, 0.1077], ["Y", "4e", 0, 0.6643, 0.25], ["Y", "8f", 0.1464, 0.3349, 0.466], ["Y", "8f", 0.2138, 0.1673, 0.8203]]}}, "values": {"formation_energy_eV_per_atom": 0.022, "energy_above_hull_meV_per_atom": 22, "cohesive_energy_eV_per_atom": 4.04, "band_gap_eV": 0.0, "states_at_fermi_level_per_eV_per_atom": 1.02, "unenhanced_sommerfeld_coefficient_mJ_per_K2_per_mol_of_atoms": 2.4, "density_g_per_cm3": 4.87, "volume_Å3_per_atom": 35.21, "magnetic_order": "antiferromagnetic", "kind_of_order_is_decided_in_this_method": true, "net_moment_μB_per_formula_unit": 0.0, "dimensions_of_bonding": 3, "is_polar": false, "nearest_neighbours_Å": {"Y–Y": 3.52, "La–Y": 3.59}, "neighbours": {"La": "10 Y at 3.59 to 3.78 Å and 2 La at 3.71 and 3.76 Å [anticuboctahedron]", "Y1": "6 Y (2 at 3.62, 2 at 3.64 and 2 at 3.74 Å) and 6 La (2 at 3.67, 2 at 3.71 and 2 at 3.78 Å) [anticuboctahedron]", "Y2": "8 Y at 3.52 to 3.76 Å and 4 La at 3.65 to 3.78 Å [anticuboctahedron]", "Y3": "9 Y at 3.58 to 3.76 Å and 3 La (2 at 3.59 and 1 at 3.71 Å) [anticuboctahedron]"}, "lowest_mixture_of_other_formulas": [{"formula": "Y", "share_of_atoms": 0.714}, {"formula": "La", "share_of_atoms": 0.286}], "energy_above_that_mixture_meV_per_atom": 22}, "notes_on_the_results": {"notes": ["The relaxed crystal is itself among the listed phases, one from Alexandria."]}, "run_times": {"relaxation_and_ground_state": ["The learned potential PET-MAD, first guess at the structure, which DFT may not use (14 atoms): 13 s on 4 vCPUs (AMD EPYC).", "r²SCAN single point, 2 runs (14 atoms): 16 s (72 k-points, light settings) and 66 s (24 k-points, spin-polarised) on 4 vCPUs (AMD EPYC).", "r²SCAN single point, 31 runs (spin-polarised, light settings): from 19 s (14 atoms, 72 k-points) to 1.7 min (28 atoms, 36 k-points) on 16 vCPUs (AMD EPYC), summing to 21 min.", "r²SCAN relaxation, 6 runs (spin-polarised): from 78 s (14 atoms, 80 k-points, 5 steps) to 3.2 min (28 atoms, 40 k-points, 7 steps) on 16 vCPUs (AMD EPYC), summing to 13 min.", "r²SCAN single point with band energies (28 atoms, 120 k-points, bands at 100 k-points, spin-polarised): 3.4 min on 16 vCPUs (AMD EPYC).", "Together these used 10 vCPU-hours."]}}